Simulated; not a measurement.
{"formula": "HfZr2Cu3Al3", "space_group": "Amm2", "property": "orbital make-up of the electronic states", "method": {"name": "r²SCAN, with Löwdin's projections of the states", "program": "our DFT code", "known_error": "In our tests on 61 crystals, our DFT code and VASP agreed within 0.05 eV on a centre and 1 point on a share nine times in ten, but another choice of orbitals often changes a share by 10 to 60% of itself, and typically moves a centre by 0.1 eV, or by 0.3 for an early metal's d and 0.7 for a metal's p."}, "notes": ["Our DFT code projects the states on free atoms' orbitals, made orthogonal by Löwdin's method, and our own script averages over energy, so counts and shares are approximate.", "A shell's centre is the mean energy of the middle 80% of its filled states, over all its element's atoms, and its marks are the means around their 10% and 90% points. Its count includes its share of the bonds, so a formally empty shell has one too.", "Energies are from the Fermi level, and states are counted down to −12 eV, or −17 for Hf 5d, Zr 4d and Al 3p. A shell may have gaps between its marks, so its centre is a mean and needn't be a level. Weight in a distant band can pull a mark far out, and the centre too.", "Densities of states are of both spins, and are converged to about 5%, except beside narrow peaks and in dips. Those at the Fermi level are averaged over about 0.1 eV, so beside a steep edge they take in its tail.", "The rest of the states lies in shells that aren't named, such as most elements' outer s, or in no orbital, as between the atoms. Most metals' empty p shells aren't projected on, so their neighbours' counts and shares take in part of that weight.", "These states are calculated without spin–orbit coupling, which would split Hf 5d."], "values": {"filled_shells": {"Hf 5d": {"electrons_per_atom": 3.1, "centre_eV": -2.31, "lower_mark_eV": -5.4, "upper_mark_eV": -0.4}, "Zr 4d": {"electrons_per_atom": 3.1, "centre_eV": -2.12, "lower_mark_eV": -5.1, "upper_mark_eV": -0.4}, "Cu 3d": {"electrons_per_atom": 9.6, "centre_eV": -3.92, "lower_mark_eV": -4.6, "upper_mark_eV": -3.0}, "Al 3p": {"electrons_per_atom": 2.6, "centre_eV": -3.18, "lower_mark_eV": -6.7, "upper_mark_eV": -0.8}}, "states_at_the_fermi_level_per_eV_per_atom": 0.31, "mean_states_per_eV_per_atom_in_ranges_from_the_fermi_level": {"−1.5 to 0 eV": 0.58, "−0.3 to 0 eV": 0.35, "0 to 0.3 eV": 0.35, "0 to 1.5 eV": 0.6}, "shares_at_the_fermi_level_percent": {"Zr 4d": 42, "Hf 5d": 21, "Al 3p": 19, "Cu 3d": 10, "the rest": 8}, "states_at_the_fermi_level_per_eV_per_atom_of_its_element": {"Hf 5d": 0.58, "Zr 4d": 0.59, "Cu 3d": 0.098, "Al 3p": 0.17}}, "structure": {"cell": {"a": 3.962, "b": 11.292, "c": 6.58}, "sites": [["Hf", "2a", 0, 0, 0], ["Zr", "4d", 0, 0.2087, 0.3736], ["Cu", "2a", 0, 0, 0.5872], ["Cu", "4e", 0.5, 0.1646, 0.0812], ["Al", "2b", 0.5, 0, 0.3374], ["Al", "4e", 0.5, 0.1236, 0.7051]], "relaxed_in": "r²SCAN", "starting_structure": "a calculated one from the Open Quantum Materials Database"}, "ground_state": {"method": "r²SCAN", "program": "our DFT code", "energy_above_hull_meV_per_atom": 0, "magnetic_order": "none"}, "notes_on_the_results": {"notes": ["Within 1.5 eV of the Fermi level the density of states, per eV and atom and averaged over about 0.1 eV, is highest (0.92) at +0.70 eV. Within 1.5 eV of the Fermi level it is lowest (0.29) at −0.05 eV."]}, "run_times": {"this_property": ["Our DFT code, r²SCAN single point with density of states (9 atoms, 324 k-points, 2,448-point k-mesh for the density of states): 41 s on 16 vCPUs (AMD EPYC)."]}}